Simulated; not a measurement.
{"formula": "Sr2ZnMoO6", "space_group": "I4/m", "property": "point defect", "of": {"defect": "O vacancy", "site": ["O", "8h", 0.2189, 0.302, 0]}, "method": {"name": "DD-RSH-CAM supercell at one k-point, with the atoms held where r²SCAN left them after a search in PBEsol, and corrected for its size", "program": "VASP 6.6.1, with our DFT code for the band gap and the permittivities, and pydefect 0.10.1 for the correction", "known_error": "Seven anion vacancies' levels were 0.2 eV from measured ones on average."}, "notes": ["The remaining notes are on the crystal's structure and ground state.", "The gap in r²SCAN is typically 20 to 30% too narrow, by our tests."], "caution": "Some of these results are doubtful; see the notes after them.", "values": {"host_band_gap_eV": 4.7, "stable_charges": [2, 1, 0], "further_charges_may_be_stable": true, "transition_levels": [{"charges": "+2/+1", "above_valence_band_eV": 3.73, "below_conduction_band_eV": 0.97}, {"charges": "+1/0", "above_valence_band_eV": null, "below_conduction_band_eV": null}]}, "structure": {"cell": {"a": 5.562, "c": 8.019}, "sites": [["Sr", "4d", 0, 0.5, 0.25], ["Zn", "2a", 0, 0, 0], ["Mo", "2b", 0, 0, 0.5], ["O", "4e", 0, 0, 0.2607], ["O", "8h", 0.2189, 0.302, 0]], "relaxed_in": "r²SCAN", "starting_structure": "a measured one from the Crystallography Open Database"}, "ground_state": {"method": "r²SCAN", "program": "our DFT code", "energy_above_hull_meV_per_atom": 3, "magnetic_order": "none"}, "notes_on_the_results": {"notes": ["Charges from +2 to 0 were calculated, in a supercell of 60 atoms whose images lie 9.7 Å apart. There, at one mean-value k-point, away from Γ, VASP relaxed seven defect structures with PBEsol, and then, with r²SCAN, the best at each charge that the defect held. A relaxation stops, often at its first step in the second functional, once it is predicted to gain under 4 meV more in the first or 8 meV in the second, and that gain is counted. One that runs out of steps may have up to 50 meV left. The size correction (after Kumagai and Oba) uses a static permittivity of 30 to 37 by axis. Of two sites it is on the one that is lowest at a charge of +2, by 0.05 eV in PBEsol. Its other charges were started only there, and on another site its levels may differ.", "VASP then ran DD-RSH-CAM on two of the defect's structures and on the perfect cell, with the atoms held. Those are the states that were stable in r²SCAN or might become so, and the hybrid hasn't tested any other charge. The valence-band top is the perfect cell's highest level, moved by r²SCAN's step from its k-point to the true top, and the gap of 4.7 eV is DD-RSH-CAM's by our DFT code. DD-RSH-CAM's share of exact exchange falls from 100% at short range to 21% at long range, which is the inverse of the crystal's electronic permittivity, and is half way between at 0.3 Å. Where a band edge is made of d levels whose shell isn't full, DD-RSH-CAM's gap can be far too wide: by 1 to 3 eV in the monoxides from MnO to NiO (Liu et al., 2020, J. Phys.: Condens. Matter 32, 015502). In our tests it is 0.7 eV too wide in TiO₂, whose shell is empty, and in LiCoO₂, whose cobalt has no moment, it is 6.5 eV where HSE06 gives 4.2.", "As the Fermi level rises through the gap, the defect's charge goes from +2 to +1, then 0. (+2/+1) lies 3.73 eV above the valence-band top and 0.97 eV below the conduction-band bottom. (+1/0) isn't settled: at a charge of 0, a further electron may well be held like the one before it, but this method can't show by how much. It isn't known whether the defect can turn negative.", "Counting from the valence-band top, the study from r²SCAN's energies, in HSE06's gap of 3.6 eV, has (+2/+1) at 2.75 eV; (+1/0) not settled. That puts (+2/+1) 0.89 eV below HSE06's conduction-band bottom. That study's energy at a charge of +1 isn't plain r²SCAN's, whose self-interaction tends to spread a carrier. The trapped electron's energy is taken from its orbital, as calculated in the same structure without that carrier.", "At a charge of +2, its nearest Mo (at first 1.91 Å away) moves about 0.2 Å outwards, and its nearest Zn (at first 2.07 Å away) moves about 0.1 Å outwards. At a charge of +1, with one unpaired electron and 78% of the atoms' spin on one Mo, its nearest Mo (at first 1.91 Å away) moves about 0.1 Å outwards, and its nearest Zn (at first 2.07 Å away) moves about 0.15 Å outwards.", "With self-interaction taken out, the study in r²SCAN traps an electron 0.89 eV from the conduction-band bottom, at a charge of +1. Methods can differ by half an eV or more on such a carrier, even on one structure."]}, "run_times": {"this_property": ["Our DFT code, r²SCAN DFPT permittivity and Born charges with their ground state (10 atoms, 5×5×5 k-mesh, further k-points of its own for the field's response): 10 s on 16 vCPUs (AMD EPYC).", "Our DFT code, RPA@r²SCAN dielectric matrix at one q-point with its ground state (10 atoms, 4 k-points, 1,113 empty bands, 150 eV screening cutoff): 14 s on 16 vCPUs (AMD EPYC).", "Our DFT code, DD-RSH-CAM single point (10 atoms, 4×4×4 k-mesh): 24 s on 16 vCPUs (AMD EPYC).", "Our DFT code, DD-RSH-CAM's screened stand-in single point with band energies (10 atoms, 4×4×4 k-mesh, bands at 4 k-points): 48 s on 16 vCPUs (AMD EPYC).", "Our DFT code, r²SCAN single point (10 atoms, 4×4×4 k-mesh): 12 s on 4 vCPUs (AMD EPYC 7R43).", "Our DFT code, HSE06 single point with band energies (10 atoms, 4×4×4 k-mesh, bands at 4 k-points): 35 s on 16 vCPUs (AMD EPYC).", "Our DFT code, r²SCAN single point with band energies (10 atoms, 6×6×6 k-mesh, bands at 4 k-points): 8 s on 4 vCPUs (AMD EPYC).", "Our DFT code, r²SCAN DFPT Γ-point phonons, permittivity and Born charges with their ground state (10 atoms, 5×5×5 k-mesh, further k-points of its own for the field's response): 21 s on 16 vCPUs (AMD EPYC).", "pydefect, finite-size charge corrections, 10 runs: 2 to 4 s each on 4 vCPUs (AMD EPYC), summing to 25 s.", "Its runs, timed or not, include those on the perfect crystal, and the semilocal search for the defect's structures."]}}